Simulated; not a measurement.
{"formula": "ZnSiAsP", "space_group": "Cc", "property": "point defect", "of": {"defect": "Dy on Zn's site"}, "method": {"name": "r²SCAN supercell at one k-point, searched from several starting structures in PBEsol, corrected for its size, and set against HSE06's band edges, with the 4f electrons of Dy held in the core, as many as Dy³⁺ has", "program": "VASP 6.6.1, with our DFT code for the band edges and the permittivity, and pydefect 0.10.1 for the correction", "known_error": "This sort of defect wasn't checked systematically, but donors' levels deeper than 0.1 eV were 0.4 eV from measured ones on average, and anion vacancies' 0.6 eV; any level at which the 4f shell of Dy gains or loses an electron is missing, and so is any charge that needs one; formation energies were 0.5 eV off for Schottky and Frenkel pairs, nearly all in halides, and a like calculation of neutral oxygen vacancies was 0.8 eV off."}, "notes": ["Charges from +1 to −1 were calculated, in a supercell of 48 atoms whose images lie 10.2 Å apart. There, at one mean-value k-point, away from Γ, VASP relaxed ten defect structures with PBEsol, and then, with r²SCAN, the best at each charge that the defect held. A relaxation stops, often at its first step in the second functional, once it is predicted to gain under 4 meV more in the first or 8 meV in the second, and that gain is counted. One that runs out of steps may have up to 50 meV left. The size correction (after Kumagai and Oba) uses a static permittivity of 11.8 to 12.0 by axis.", "The 4f electrons of Dy are held in the core, so any band edge, level or trapping that they would bring is left out.", "The remaining notes are on the crystal's structure and ground state.", "The gap in r²SCAN is typically 20 to 30% too narrow, by our tests."], "caution": "Some of these results are doubtful; see the notes after them.", "values": {"host_band_gap_eV": 1.81, "stable_charges": [1, 0, -1], "transition_levels": [{"charges": "+1/0", "above_valence_band_eV": 1.77, "below_conduction_band_eV": 0.04, "kind": "shallow donor"}, {"charges": "0/-1", "above_valence_band_eV": 1.8, "below_conduction_band_eV": 0.01}], "formation_energy_with_fermi_level_at_valence_band_top_eV": {"+1": 1.7, "0": 3.47, "-1": 5.27}, "formation_energy_with_fermi_level_in_mid_gap_eV": 2.6, "growth_for_these_energies": {"favours_the_defect": "most", "chemical_potentials_from_elements_at_0_K_eV": {"Dy": -3.39, "Zn": -0.62}, "in_equilibrium_with": ["solid ZnSiAs₂ from the Materials Project", "solid DyAs from the Materials Project", "solid SiAs (structure by analogy)"]}}, "structure": {"cell": {"a": 7.771, "b": 7.766, "c": 6.576, "beta": 125.75}, "sites": [["Zn", "4a", 0, 0.1338, 0], ["Si", "4a", 0.0137, 0.3803, 0.4998], ["As", "4a", 0.1403, 0.1307, 0.7499], ["P", "4a", 0.1256, 0.3842, 0.2502]], "relaxed_in": "r²SCAN", "starting_structure": "a calculated one from the Open Quantum Materials Database"}, "ground_state": {"method": "r²SCAN", "program": "our DFT code", "energy_above_hull_meV_per_atom": 4, "magnetic_order": "none"}, "notes_on_the_results": {"notes": ["Aligned by the mean electrostatic potential, HSE06's valence-band top lies 0.27 eV below r²SCAN's, and its conduction-band bottom 0.11 eV above r²SCAN's, whose gap is 1.43 eV with the supercell's settings. Unless it is said below, a deep level stays put while those edges move, so its depth changes by that edge's shift.", "The level (+1/0) is shallow: no deeper state of its electron was found by a search that began in PBEsol, and a hydrogen-like model with a calculated band mass of 0.37 free-electron masses binds it by roughly 0.035 eV.", "At a charge of +1, it has 2 P at 2.65 Å and 2 As at 2.71 Å, where Zn had 2 P at 2.36 Å and 2 As at 2.45 Å. At a charge of −1, it has 2 P at 2.68 to 2.86 Å, 2 As at 2.72 to 2.86 Å and 1 Si at 2.86 Å, where Zn had 2 P at 2.36 Å and 2 As at 2.45 Å, and lies 1.0 Å off the site, and one As atom has moved 1.1 Å away from the defect's site.", "These energies put the crystal 4 meV per atom above its competing phases of other formulas, which is within the functional's error, so it is taken as level with them, which narrows the chemical potentials' range or fixes them.", "The supercell's shape and volume were held, and the strain around this Dy reaches its images, so the formation energies may be too high or too low.", "The level (0/−1) lies so near the conduction-band bottom that the charge −1 may not be stable. Only the nearest neighbours are listed, so longer bonds may be left out."]}, "run_times": {"this_property": ["Our DFT code, r²SCAN single point (8 atoms, 60 k-points): 10 s on 4 vCPUs (AMD EPYC).", "Our DFT code, HSE06 single point with band energies (8 atoms, 100 k-points, bands at 3 k-points): 83 s on 16 vCPUs (AMD EPYC).", "Our DFT code, r²SCAN single point with band energies (8 atoms, 128 k-points, bands at 4 k-points): 17 s on 4 vCPUs (AMD EPYC).", "Our DFT code, r²SCAN DFPT Γ-point phonons, permittivity and Born charges with their ground state (8 atoms, 128 k-points, 432-point k-mesh for the density and further k-points of its own for the field's response): 75 s on 16 vCPUs (AMD EPYC).", "pydefect, finite-size charge corrections, 9 runs: 2 to 3 s each on 4 vCPUs (AMD EPYC), summing to 21 s.", "Its runs, timed or not, include those on the perfect crystal, and any on an element, but not those behind its hull of competing phases."]}}